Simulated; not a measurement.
{"formula": "CaAu4Zn2Sn", "space_group": "R-3m", "property": "optical response and colour of a metal", "method": {"name": "r²SCAN", "program": "dft", "known_error": "In our tests on 21 metals, its reflectance near 633 nm missed the measured one by 4 percentage points in the median, but by 19 to 28 in copper, TiN and AuAl₂, and in an earlier test by 38 in VN."}, "notes": ["The spectrum is that of independent particles, without local fields or spin–orbit coupling. The free electrons' damping isn't calculated, but taken as 0.1 eV. The transitions between bands are smeared by 0.1 eV, and their lifetimes, which would smooth peaks and dips, are left out.", "A reflectance is a flat surface's at normal incidence, and the colour is that of its mirror reflection in daylight. They and ε are means over polarisations. The film is free-standing and has that mean ε, and the sunlight is AM1.5G. The sphere is far smaller than the wavelength, and a value for a range is a mean over photon energy. The dip is the lowest clear local minimum from 390 to 750 nm, and its place is only rough.", "r²SCAN puts the filled d bands of Au too high, so any transitions from them begin too low, in a true metal by some tenths of an eV.", "The lowest plasmon is taken as the first energy at which ε₁ rises through zero with an ε₂ under 2, or under 5 if that zero is sharp. The strongest peak of energy loss can lie far higher. Over 8 eV ε₁ often grazes zero, so the plasmon can be many eV wide, and another zero could have counted. Its energy hasn't been tested against measurement."], "values": {"unscreened_plasma_energy_of_free_electrons_eV": 5.76, "least_unscreened_plasma_energy_over_polarisations_eV": 4.06, "polarisation_of_plasmon_and_onset": "across c", "lowest_plasmon_eV": 10.51, "interband_onset_eV": null, "reflectance_percent": {"450 nm": 76, "550 nm": 75, "633 nm": 72, "650 nm": 73}, "permittivity_at_633_nm": {"ε1": -15, "ε2": 22}, "dip_in_reflectance": {"wavelength_nm": 610, "reflectance_percent": 71}, "interband_ε2": {"0.5 eV": 99, "0.75 eV": 45, "1 eV": 39, "1.25 eV": 35, "1.5 eV": 36, "2 eV": 22, "3 eV": 6.9, "5 eV": 3.2}, "plasmonic_quality_−ε1/ε2_at_633_nm": 0.7, "colour_CIELAB": {"L*": 89, "a*": -2, "b*": -2, "C*": 3}, "sunlight_absorbed_by_an_opaque_piece_percent": 26, "daylight_through_a_10_nm_film_percent": 18, "width_of_hyperbolic_range_eV": 0.0, "absorption_of_a_small_sphere_in_water_um2_per_um3": {"400 to 700 nm": 12, "700 to 1350 nm": 2.9}, "mean_interband_ε2_from_800_to_2500_nm": 45}, "structure": {"cell": {"a": 4.368, "c": 29.508}, "sites": [["Ca", "3a", 0, 0, 0], ["Au", "6c", 0, 0, 0.1158], ["Au", "6c", 0, 0, 0.3953], ["Zn", "6c", 0, 0, 0.2554], ["Sn", "3b", 0, 0, 0.5]], "relaxed_in": "r²SCAN", "starting_structure": "a calculated one from the Alexandria database"}, "ground_state": {"method": "r²SCAN", "program": "dft", "energy_above_hull_meV_per_atom": 93, "magnetic_order": "none"}, "notes_on_the_results": {"notes": ["The free electrons' plasma energy is 5.76 eV (6.4 across c and 4.1 along c). The plasmon is given for light polarised across c, where the crystal conducts best. That polarisation's ε₁ first rises through zero at 8.81 eV, but with an ε₂ of 2.0 that is too damped to count as a plasmon. With such a loss a zero counts only if its width is under a fifth of its energy, and this one's width is 5.94 eV. The lowest zero that is sharp, or has little loss, is the plasmon at 10.51 eV.", "Up to 8 eV, the mean ε₂ of the transitions between bands has a local peak of 4.3 at 5.8 eV. For light polarised across c, the ε₂ of the transitions between bands is already over 1 at 0.3 eV, the lowest energy that is looked at, so no onset is given. A clear window, in which it stays under 1 just above the plasmon, is looked for only where the plasmon lies under 5 eV.", "At 633 nm, by axis, ε is −19 + 19i across c and −7.6 + 29i along c. Depending on the polarisation, it reflects 75% across c and 64% along c, a contrast of 11 points.", "Between 0.5 and 5 eV, a small sphere of it in water absorbs with its most prominent peak at 4.73 eV, where its cross-section for each volume is 123 μm² per μm³ and ε is −2.4 + 3.0i for the polarisation that absorbs most. The sphere's plasmon needs ε₁ near −3.5 and a small ε₂.", "From 0.80 eV to 1.61 eV, ε₁ is negative for one polarisation and positive for another, and that is the widest of several such stretches. But to count as hyperbolic it has to be larger in size than ε₂ in both, and no such range is 0.05 eV wide. Within that stretch it comes nearest at 1.20 eV, where ε is −32 + 37i across c and 14 + 33i along c."]}, "run_times": {"this_property": ["r²SCAN single point with independent-particle optics (8 atoms, 432 k-points, 116 bands, k·p interpolation between the k-points): 82 s on 4 vCPUs (AMD EPYC)."]}}